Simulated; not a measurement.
{"formula": "Co2TaS3", "space_group": "P2_1/m", "property": "relaxed structure and formation energy", "method": {"name": "r²SCAN+rVV10", "program": "dft", "known_error": "On layered crystals in our tests, it missed measured formation enthalpies by 0.08 eV per atom and volumes by 1.9% on average. Its competing phases and elements may have used any of our builds. Put on one zero, their energies agreed within 0.13 meV per atom in nine of ten, but about one magnetic run in fifty ended in another state."}, "notes": ["The values with spin–orbit coupling rest on a further run, with no atom moved and the spins started along c. All the others leave it out.", "The hull is built from a list of measured and predicted phases of these elements, in the same method. Most of those were relaxed by a learned potential and then loosely by DFT, which in a few left the potential's cell as it was.", "In our tests the cohesive energies of 22 transition metals missed by 0.4 eV per atom on average, and a compound carries its elements' errors in proportion.", "A label such as Co1 counts that element's sites, in the structure's order.", "Our list of phases has no other structure of this formula, so none was compared.", "r²SCAN+rVV10 can give a metal moments that are too large, or that the real one lacks, and can choose the wrong order.", "r²SCAN puts the magnetic metals Cr, Fe and Co too low in energy beside many of their compounds, so this crystal's energy above the hull may be too high."], "caution": "Some of these results are doubtful; see the notes after them.", "values": {"formation_energy_eV_per_atom": -0.65, "energy_above_hull_meV_per_atom": 173, "cohesive_energy_eV_per_atom": 5.24, "band_gap_eV": 0.0, "states_at_fermi_level_per_eV_per_atom": 0.03, "unenhanced_sommerfeld_coefficient_mJ_per_K2_per_mol_of_atoms": 0.07, "density_g_per_cm3": 6.25, "volume_Å3_per_atom": 17.49, "magnetic_order": "antiferromagnetic", "kind_of_order_is_decided_in_this_method": true, "net_moment_μB_per_formula_unit": 0.0, "formation_energy_with_spin_orbit_eV_per_atom": -0.648, "band_gap_with_spin_orbit_eV": 0.0, "states_at_fermi_level_with_spin_orbit_per_eV_per_atom": 0.03, "dimensions_of_bonding": 2, "is_polar": false, "nearest_neighbours_Å": {"Co–S": 2.28, "Ta–S": 2.37}, "neighbours": {"Co1": "4 S (2 at 2.28 and 2 at 2.31 Å), 2 Co at 2.42 Å and 3 Ta (1 at 2.58 and 2 at 2.62 Å) [CoS₄ tetrahedron, angles 99 to 116°]", "Co2": "4 S (1 at 2.28, 1 at 2.29 and 2 at 2.33 Å), 2 Co at 2.67 Å and 2 Ta at 2.75 Å [CoS₄ tetrahedron, angles 97 to 115°]", "Ta": "5 S (1 at 2.37, 2 at 2.48 and 2 at 2.57 Å) and 5 Co (1 at 2.58, 2 at 2.62 and 2 at 2.75 Å) [1 more S at 3.41 Å]", "S1": "3 Co (1 at 2.29 and 2 at 2.33 Å) and 1 Ta at 2.37 Å", "S2": "3 Co (2 at 2.28 and 1 at 2.31 Å) and 2 Ta at 2.57 Å", "S3": "2 Co at 2.28 and 2.31 Å and 2 Ta at 2.48 Å"}, "shortest_distances_of_other_pairs_Å": {"Ta–Ta": 3.5}, "lowest_mixture_of_other_formulas": [{"formula": "CoTa3S6", "space_group": "P6_322", "share_of_atoms": 0.556, "formation_energy_eV_per_atom": -1.185, "structure_is_from": "the Materials Project"}, {"formula": "CoS", "space_group": "F-43m", "share_of_atoms": 0.333, "formation_energy_eV_per_atom": -0.494, "structure_is_from": "our own calculations"}, {"formula": "Co", "share_of_atoms": 0.111}], "energy_above_that_mixture_meV_per_atom": 173}, "structure": {"cell": {"a": 6.594, "b": 3.498, "c": 9.228, "beta": 99.5}, "sites": [["Co", "2e", 0.0579, 0.25, 0.4258], ["Co", "2e", 0.6249, 0.25, 0.0797], ["Ta", "2e", 0.2076, 0.25, 0.7026], ["S", "2e", 0.5509, 0.25, 0.8289], ["S", "2e", 0.7327, 0.25, 0.4895], ["S", "2e", 0.9668, 0.25, 0.1727]], "relaxed_in": "r²SCAN+rVV10", "before_relaxation": {"source": "a guess, made by putting other elements into a known structure and scaling its cell", "space_group": "P2_1/m", "cell": {"a": 7.161, "b": 3.453, "c": 9.69, "beta": 107.78}, "sites": [["Co", "2e", 0.042, 0.25, 0.4306], ["Co", "2e", 0.5942, 0.25, 0.0856], ["Ta", "2e", 0.2136, 0.25, 0.7029], ["S", "2e", 0.5573, 0.25, 0.8352], ["S", "2e", 0.7325, 0.25, 0.4829], ["S", "2e", 0.9345, 0.25, 0.179]]}}, "notes_on_the_results": {"notes": ["DFT reaches this structure both by itself and after a learned potential has taken the relaxation's first steps. No distortion of lower symmetry was looked for, except any that an order of spins or orbitals brings, so the crystal may be unstable against one.", "The states at the Fermi level are averaged over about 0.1 eV. Its bands overlap so little that this average may be what gives it most of them, so they and the Sommerfeld coefficient are only rough.", "Through its 4 S, Co1 shares edges with 2 Co and 3 Ta, and corners with 3 Co (Co–S–Co 100 to 117°) and 2 Ta. Through its 4 S, Co2 shares edges with 2 Co and 2 Ta, and corners with 3 Co (Co–S–Co 97 to 117°) and 1 Ta. Through its 5 S, Ta shares edges with 5 Co and 2 Ta, and corners with 3 Co.", "The strongest bonds, judged by their lengths, form layers, and the shortest contact between those is S–S at 3.53 Å.", "The formation energy is relative to ferromagnetic fcc Co (lower in r²SCAN+rVV10 than its usual form), bcc Ta and orthorhombic S₈.", "Any gap is under 0.05 eV, as the valence and conduction bands touch or nearly do.", "With spin–orbit coupling it has no gap, as the valence and conduction bands touch. Without it there is none, as they touch.", "Its bands, in r²SCAN+rVV10, touch or overlap only slightly, and that functional can close a real gap."]}, "run_times": {"relaxation_and_ground_state": ["The learned potential PET-OMat, first guess at the structure, which DFT may not use (12 atoms): 12 s on 4 vCPUs (AMD EPYC).", "r²SCAN+rVV10 single point, 2 runs (12 atoms, 48 k-points, spin-polarised): 16 to 17 s each on 4 vCPUs (AMD EPYC).", "r²SCAN+rVV10 single point, 80 runs (light settings): from 6 s (12 atoms, 210 k-points) to 28 s (24 atoms, 120 k-points, spin-polarised) on 16 vCPUs (AMD EPYC), summing to 23 min.", "r²SCAN+rVV10 relaxation, 23 runs: from 10 s (12 atoms, 72 k-points, spin-polarised, 2 steps) to 69 s (12 atoms, 180 k-points, spin-polarised, 9 steps) on 16 vCPUs (AMD EPYC), summing to 15 min.", "r²SCAN+rVV10 single point, 5 runs (12 atoms, spin-polarised, light settings): from 25 s to 44 s (both of those: 192 k-points) on 16 vCPUs (AMD EPYC), summing to 2.8 min.", "r²SCAN+rVV10 single point with band energies, 2 runs (24 atoms, 216 k-points, spin-polarised): 46 s (bands at 20 k-points) and 84 s (bands at 179 k-points) on 16 vCPUs (AMD EPYC).", "r²SCAN+rVV10 single point with density of states (24 atoms, 56 k-points, 448-point k-mesh for the density of states, spin-polarised): 1.8 min on 16 vCPUs (AMD EPYC).", "r²SCAN+rVV10+SOC single point with density of states (24 atoms, 56 k-points, 448-point k-mesh for the density of states): 29 min on 16 vCPUs (AMD EPYC).", "r²SCAN+rVV10+SOC single point with band energies (24 atoms, 56 k-points, bands at 12 k-points): 71 s on 16 vCPUs (AMD EPYC).", "Together these used 20 vCPU-hours."]}}